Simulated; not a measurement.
{"property": "adsorption energy", "adsorbate": "SiMe3(NHSiMe3)", "adsorbate_name": "hexamethyldisilazane", "adsorbate_formula": "C6H19NSi2", "surface": "dried amorphous SiO₂, with strained, exposed Si and 1.4 free OH per nm²", "series": ["Adsorption of trimethylsilyl compounds, Me3SiX, on dried amorphous SiO₂, with strained, exposed Si and 1.4 free OH per nm², changing the group X", "Adsorption of SiMe3(NHSiMe3) on amorphous SiO₂, changing how the surface is ended"], "definition": "The energy of the slab with one adsorbate, less those of the relaxed clean slab and the free adsorbate, so that a negative one means binding. It has no zero-point, thermal or spin–orbit term.", "method": "Plane-wave PAW DFT, with a dipole correction and Gaussian smearing of 0.01 eV, extrapolated to none. r²SCAN+rVV10 relaxed the slabs at a cutoff of 570 eV with the Γ point. rev-vdW-DF2, RPBE-D3, HSE06-D3 and ωB97M-V are self-consistent single points on those structures, at 510 eV (570 for ωB97M-V). D3 is the dftd3 library's, with zero damping for RPBE and Becke–Johnson damping for HSE06. The free adsorbate is in a box, at Γ, relaxed from a conformer that the learned potential OrbMol chose. The DFT code's cutoffs are the middle of a smooth edge, and its single points have its search for lower electronic states. The slab's runs have no spin, and that with the adsorbate was tested for a magnetic state.", "slab": "The slab was cut from a glass that the learned potential PET-MAD-S 1.6 quenched from the melt, and that r²SCAN+rVV10 relaxed to zero stress. Its lower part is held, and the cut bonds there are capped with H or OH. That potential chose which silanols to condense, and annealed the top, and r²SCAN+rVV10 then chose among several forms. Its cell has 58 O, 29 Si and 8 H, and one adsorbate on one side, which is 0.69 per nm².", "search": "The learned potential PET-MAD with D3 and another learned potential proposed poses from 240 starts and 48 further moves. DFT took a few steps in 10 trials, and went on to relax 5. The search was for the whole molecule, and didn't look for its reactions, whose products may lie much lower. Starts were put in contact, so a barrier may lie between the gas and a structure here.", "known_errors": "Against 14 measured energies of small molecules on hydroxylated silica, r²SCAN+rVV10 failed our check. It missed them by 0.51 eV on average (95% of their mean), mostly binding too strongly, and changes between like cases by 0.30 eV (326%). The other methods' errors in the energies were 83% in rev-vdW-DF2, 78% in RPBE-D3, 101% in HSE06-D3 and 93% in ωB97M-V. All but one of those cases set a powder against the best site of a small patch of glass, which has deep hollows and strained Si. They leave out additions across a Si–O bond, by a rule made after the first results. On quartz, the one crystal, r²SCAN+rVV10's error was 5%. None of those adsorbates had Si. In 76 adsorptions of molecules on silicon and, less often, its oxide and nitride, mostly weak ones, the mean differences from our values corrected to CCSD(T) were 8% (0.05 eV) for r²SCAN+rVV10, 10% for rev-vdW-DF2, 12% for ωB97M-V, 15% for RPBE-D3 and 17% for HSE06-D3. In 70 random cases, two searches that were at least as thorough as this one differed by over 0.05 eV in five (by up to 1.2 eV, or about 50%), and in a sixth only one of them found a minimum with the molecule whole. So a lower structure is missed in a few per cent or more. In 25 cases, 1.3 to 2 times the area moved the energy by 0.02 eV on average (1%), and 0.19 at most. In 27 cases on nine crystalline faces, a slab half as thick again moved it by 0.01 eV on average (1%) and 0.08 at most, but on rutile TiO₂(110) the thickness moved it by up to 0.3 eV (12%). ", "notes": ["This is one patch of 1.5 nm² of one glass, whose sites differ from each other and from other patches'. It has strained small rings, and hollows about 5 Å deep. Its two silanols are a vicinal pair, with no hydrogen bond. One top Si is strongly flattened, and may be unusually reactive.", "The energies here count from a higher, metastable form."], "in_r²SCAN+rVV10": {"geometry": {"about": "A bond here is a distance within 0.4 Å of the sum of two covalent radii, or 0.3 Å with H.", "binding": "Its N is bonded to 1 Si of the surface.", "bonds_to_the_surface": {"adsorbate N (which had bonds to 1 H and 2 Si) to surface Si (which had bonds to 4 O)": {"ang": [1.91], "bond_index_ICOBI": [0.56]}}, "height_of_its_lowest_C_over_the_outermost_O_ang": -0.35, "its_most_changed_bonds_free_and_adsorbed_ang": {"Si–N": [[1.732, 1.859], [1.732, 1.839]], "Si–C": [[1.869, 1.85], [1.871, 1.856], [1.872, 1.862], [1.869, 1.86]], "N–H": [[1.01, 1.026]]}, "angles_free_and_adsorbed_deg": {"at its bonded N": [[114.5, 114.5, 131.0], [100.3, 103.4, 119.9]]}, "largest_move_in_the_slab_but_for_H_ang": {"O": 0.29}, "shortest_distance_to_its_periodic_images_ang": 5.7}, "parts_of_the_energy_eV": {"straining_the_slab": 1.28, "straining_the_adsorbate": 0.6, "between_its_periodic_images_without_the_slab": -0.01, "joining_the_two_in_those_shapes": -3.61}, "rVV10's_term_within_the_whole_eV": -0.61, "bader_charges_e": {"net_on_the_adsorbate's_atoms": 0.09, "at_its_closest_bonds_before_and_after": {"adsorbate N (which had bonds to 1 H and 2 Si)": [-1.99, -2.01], "surface Si (which had bonds to 4 O)": [3.31, 3.32]}}, "dipole_of_the_free_adsorbate_debye": 0.47, "shift_of_the_vacuum_level_on_adsorption_eV": -1.13, "other_relaxed_structures": [{"binding": "No atom of it is within bonding distance of the surface. It accepts 1 hydrogen bond.", "energy_from_the_same_zero_eV": -1.06}], "structure": {"about": "In Å, from the slab's nearest atom, with z along the outward normal.", "cell_ang": [[12.048, 0.0, 0.0], [-0.184, 12.041, 0.0], [0.0, 0.0, 34.0]], "adsorbate": ["Si -0.27 -1.27 2.86", "C -1.87 -0.36 3.16", "H -1.85 0.65 2.76", "H -2.72 -0.88 2.70", "H -2.06 -0.30 4.23", "C -0.40 -2.94 2.08", "H -0.86 -2.92 1.10", "H -1.00 -3.60 2.72", "H 0.59 -3.40 1.98", "C 0.60 -1.47 4.50", "H 0.72 -0.54 5.05", "H 1.57 -1.96 4.41", "H -0.04 -2.12 5.09", "C 2.83 1.81 0.96", "Si 1.88 1.05 2.36", "C 0.84 2.28 3.29", "C 3.17 0.25 3.44", "N 0.81 -0.29 1.70", "H 3.27 1.04 0.33", "H 3.66 2.40 1.37", "H 2.24 2.44 0.30", "H 0.15 2.80 2.63", "H 0.25 1.80 4.08", "H 1.49 3.01 3.78", "H 4.00 0.96 3.54", "H 3.59 -0.65 2.98", "H 2.84 -0.01 4.44", "H 1.48 -1.01 1.42"], "nearest_atoms_of_the_slab": ["Si 0.00 0.00 0.00", "O 0.96 -1.39 -0.54", "H 2.28 4.07 1.61", "O 0.88 0.97 -1.05", "O -1.53 -0.80 0.03", "O -0.72 1.48 0.59", "O 2.66 4.96 1.56", "O -3.25 1.14 0.41", "O 2.82 -4.62 0.87", "O -1.93 -5.64 1.06", "O 2.37 2.60 -2.55", "O 3.12 -0.61 -2.00", "O -4.39 -1.35 0.43", "O -1.77 3.80 0.76", "Si -3.14 -0.41 -0.16", "O 4.73 1.46 -2.22", "Si -2.03 2.28 0.15", "Si 1.01 1.72 -2.46", "Si 2.11 -1.83 -1.60", "Si 4.65 -0.18 -2.30", "O 0.50 -6.34 0.65", "H -2.88 -5.65 0.90", "O 5.63 -0.86 -1.20", "O 4.36 4.13 -1.76", "Si 2.10 -6.08 0.51", "Si 3.96 2.82 -2.68", "O 2.30 5.63 -1.06", "O 3.11 -3.00 -1.07"]}}, "orbital_levels_from_the_vacuum_eV": {"about": "A thin slab's edges differ from a thick crystal's, and may be those of either face. An empty level within 1.2 eV of the vacuum is left out.", "r²SCAN+rVV10": {"clean_slab_over_the_whole_zone": {"highest_filled": -8.0, "lowest_empty": -2.19}, "free_adsorbate": {"highest_filled": -5.75}, "with_the_adsorbate_on_the_mesh": {"highest_filled": -6.52, "shares_of_those_on_the_adsorbate": [0.02]}}, "HSE06": {"clean_slab_over_the_whole_zone": {"highest_filled": -8.93, "lowest_empty": -2.01}, "free_adsorbate": {"highest_filled": -6.41}, "with_the_adsorbate_on_the_mesh": {"highest_filled": -7.4, "shares_of_those_on_the_adsorbate": [0.02]}}}, "runs_below": "They are those on the slab with its adsorbate, and any that ran out of memory. The references' had like inputs, and are left out with their warnings. The first steps were stopped after six on purpose, which the DFT code can call a failure.", "run_times": ["run in the DFT code that needed more memory, 5 runs: 43 to 309 s each on 8 vCPUs (AMD EPYC).", "relaxations with a learned potential, and not DFT (123 atoms): 78 s on one shared H100.", "search for poses with the learned potential PET-MAD-S 1.6.0 and D3 (123 atoms): 1,668 s on 16 vCPUs (AMD EPYC).", "r²SCAN+rVV10 first steps from several poses in the DFT code, 3 runs (123 atoms): 151 to 368 s each on 8 vCPUs (AMD EPYC).", "r²SCAN+rVV10 relaxation, 5 runs (123 atoms): 51 to 317 s each on 8 vCPUs (AMD EPYC, Intel Xeon).", "r²SCAN+rVV10 single point, 3 runs (123 atoms): 109 to 323 s each on 16 vCPUs (Intel Xeon).", "rev-vdW-DF2 and RPBE single points (123 atoms): 112 s on 8 vCPUs (Intel Xeon).", "HSE06 single point (123 atoms): 234 s on 8 vCPUs (AMD EPYC).", "ωB97M-V single point (123 atoms): 643 s on 16 vCPUs (Intel Xeon)."]}